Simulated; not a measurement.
{"formula": "Pt2CuB2", "space_group": "I4/mmm", "property": "optical response and colour of a metal", "method": {"name": "r²SCAN", "program": "dft", "known_error": "In our tests on 21 metals, its reflectance near 633 nm missed the measured one by 4 percentage points in the median, but by 19 to 28 in copper, TiN and AuAl₂, and in an earlier test by 38 in VN."}, "notes": ["The spectrum is that of independent particles, without local fields or spin–orbit coupling. The free electrons' damping isn't calculated, but taken as 0.1 eV. The transitions between bands are smeared by 0.1 eV, and their lifetimes, which would smooth peaks and dips, are left out.", "A reflectance is a flat surface's at normal incidence, and the colour is that of its mirror reflection in daylight. They and ε are means over polarisations. The film is free-standing and has that mean ε, and the sunlight is AM1.5G. The sphere is far smaller than the wavelength, and a value for a range is a mean over photon energy.", "r²SCAN puts the filled d bands of Cu too high, so any transitions from them begin too low, in a true metal by some tenths of an eV.", "The lowest plasmon is taken as the first energy at which ε₁ rises through zero with an ε₂ under 2, or under 5 if that zero is sharp. The strongest peak of energy loss can lie far higher. Over 8 eV ε₁ often grazes zero, so the plasmon can be many eV wide, and another zero could have counted. Its energy hasn't been tested against measurement."], "values": {"unscreened_plasma_energy_of_free_electrons_eV": 5.59, "least_unscreened_plasma_energy_over_polarisations_eV": 3.36, "polarisation_of_plasmon_and_onset": "across c", "lowest_plasmon_eV": 19.01, "interband_onset_eV": null, "reflectance_percent": {"450 nm": 53, "550 nm": 54, "633 nm": 49, "650 nm": 48}, "permittivity_at_633_nm": {"ε1": 12, "ε2": 18}, "interband_ε2": {"0.5 eV": 11, "0.75 eV": 18, "1 eV": 5.7, "1.25 eV": 5.9, "1.5 eV": 12, "2 eV": 19, "3 eV": 16, "5 eV": 8.8}, "colour_CIELAB": {"L*": 78, "a*": -3, "b*": 0, "C*": 3}, "sunlight_absorbed_by_an_opaque_piece_percent": 46, "daylight_through_a_10_nm_film_percent": 21, "width_of_hyperbolic_range_eV": 0.26, "absorption_of_a_small_sphere_in_water_um2_per_um3": {"400 to 700 nm": 12, "700 to 1350 nm": 6.4}, "mean_interband_ε2_from_800_to_2500_nm": 11}, "structure": {"cell": {"a": 3.135, "c": 11.693}, "sites": [["Pt", "4e", 0, 0, 0.3744], ["Cu", "2a", 0, 0, 0], ["B", "4d", 0, 0.5, 0.25]], "relaxed_in": "r²SCAN", "starting_structure": "a calculated one from the Open Quantum Materials Database"}, "ground_state": {"method": "r²SCAN", "program": "dft", "energy_above_hull_meV_per_atom": 46, "magnetic_order": "none"}, "notes_on_the_results": {"notes": ["The free electrons' plasma energy is 5.59 eV (6.4 across c and 3.4 along c). The plasmon is given for light polarised across c, where the crystal conducts best. That polarisation's ε₁ first rises through zero at 1.31 eV, but with an ε₂ of 8.5 that is too damped to count as a plasmon. The lowest zero that is sharp, or has little loss, is the plasmon at 19.01 eV.", "Up to 8 eV, the mean ε₂ of the transitions between bands has local peaks of 21 at 0.7 eV and 21 at 2.2 eV. For light polarised across c, the ε₂ of the transitions between bands is already over 1 at 0.3 eV, the lowest energy that is looked at, so no onset is given. A clear window, in which it stays under 1 just above the plasmon, is looked for only where the plasmon lies under 5 eV.", "At 633 nm, depending on the polarisation, it reflects 50% across c and 46% along c, a contrast of 4 points.", "Between 0.5 and 5 eV, a small sphere of it in water absorbs with its most prominent peak at 1.25 eV, where its cross-section for each volume is 13 μm² per μm³ and ε is −4.3 + 7.2i for the polarisation that absorbs most. By 5 eV that cross-section has risen further, to 54. The sphere's plasmon needs ε₁ near −3.5 and a small ε₂.", "From 0.95 eV to 1.21 eV the crystal is hyperbolic: ε₁ is negative for one polarisation and positive for another, and in both larger in size than ε₂. The loss matters least at 1.12 eV, where ε is −15 + 7.0i across c and 14 + 6.7i along c. Its lower end is set by the positive ε₁, and just beyond it ε is 7.7 + 7.8i along c. Its upper end is set by the negative ε₁, and just beyond it ε is −6.5 + 6.9i across c."]}, "run_times": {"this_property": ["r²SCAN single point with independent-particle optics (5 atoms, 1,125 k-points, 62 bands, k·p interpolation between the k-points): 39 s on 4 vCPUs (AMD EPYC)."]}}